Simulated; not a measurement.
{"formula": "Ba2In5P5", "space_group": "Pnma", "property": "point defect", "of": {"defect": "As on P's site", "site": ["P", "4c", 0.084, 0.25, 0.4412]}, "method": {"name": "r²SCAN+rVV10 supercell at one k-point, searched from several starting structures in PBEsol, corrected for its size, and set against HSE06's band edges", "program": "VASP 6.6.1, with our DFT code for the band edges and the permittivity, and pydefect 0.10.1 for the correction"}, "notes": ["An electron that might trap itself beside it wasn't sought. Only the nearest neighbours are listed, so longer bonds may be left out."], "caution": "The crystal's structure or ground state is in some doubt; see the notes after the results.", "values": {"host_band_gap_eV": 0.86, "stable_charges": [0], "transition_levels": [], "formation_energy_with_fermi_level_at_valence_band_top_eV": {"0": 0.03}, "formation_energy_with_fermi_level_in_mid_gap_eV": 0.03, "growth_for_these_energies": {"favours_the_defect": "most", "chemical_potentials_from_elements_at_0_K_eV": {"As": -0.39, "P": -0.32}, "in_equilibrium_with": ["solid Ba₂In₅As₅ from the Materials Project"]}}, "structure": {"cell": {"a": 17.316, "b": 4.17, "c": 17.519}, "sites": [["Ba", "4c", 0.0196, 0.25, 0.1216], ["Ba", "4c", 0.0415, 0.25, 0.63], ["In", "4c", 0.1576, 0.25, 0.3102], ["In", "4c", 0.1717, 0.25, 0.9412], ["In", "4c", 0.2897, 0.25, 0.6258], ["In", "4c", 0.3134, 0.25, 0.2767], ["In", "4c", 0.3298, 0.25, 0.9725], ["P", "4c", 0.084, 0.25, 0.4412], ["P", "4c", 0.1046, 0.25, 0.8088], ["P", "4c", 0.3025, 0.25, 0.1249], ["P", "4c", 0.3849, 0.25, 0.5116], ["P", "4c", 0.3917, 0.25, 0.7353]], "relaxed_in": "r²SCAN+rVV10", "starting_structure": "a measured one from the Crystallography Open Database"}, "ground_state": {"method": "r²SCAN+rVV10", "program": "our DFT code", "energy_above_hull_meV_per_atom": 0, "magnetic_order": "none"}, "notes_on_the_results": {"notes": ["Charges from +2 to −2 were calculated, in a supercell of 144 atoms whose images lie 12.5 Å apart. There, at one mean-value k-point, away from Γ, VASP relaxed 16 defect structures with PBEsol, and then, with r²SCAN+rVV10, the best at each charge that the defect held. A relaxation stops, often at its first step in the second functional, once it is predicted to gain under 4 meV more in the first or 8 meV in the second, and that gain is counted. One that runs out of steps may have up to 50 meV left. The size correction (after Kumagai and Oba) uses a static permittivity of 18 to 22 by axis. Of three sites it is on the one that is lowest at a charge of 0, by 0.01 and 0.04 eV in PBEsol. Its other charges were started only there, and on another site its levels may differ. Of the five sites that P has, only three were calculated.", "Aligned by the mean electrostatic potential, HSE06's valence-band top lies 0.15 eV below r²SCAN+rVV10's, and its conduction-band bottom 0.14 eV above r²SCAN+rVV10's, whose gap is 0.57 eV with the supercell's settings. Unless it is said below, a deep level stays put while those edges move, so its depth changes by that edge's shift.", "The defect is neutral at every Fermi level, with no level in the gap.", "At a charge of 0, it has 3 In at 2.68 Å, where P had 3 In at 2.62 Å.", "The remaining notes are on the crystal's structure and ground state.", "At its size, the gap in r²SCAN+rVV10 is typically 20 to 40% too narrow, by our tests, and can be under half the real one."], "on_the_method": {"known_error": "This sort of defect wasn't checked systematically, but donors' levels deeper than 0.1 eV were 0.4 eV from measured ones on average, and anion vacancies' 0.6 eV; formation energies were 0.5 eV off for Schottky and Frenkel pairs, nearly all in halides, and a like calculation of neutral oxygen vacancies was 0.8 eV off."}}, "run_times": {"this_property": ["Our DFT code, r²SCAN single point (48 atoms, 8 k-points): 37 s on 4 vCPUs (AMD EPYC).", "Our DFT code, r²SCAN single point (48 atoms, 40 k-points): 25 s on 16 vCPUs (AMD EPYC).", "Our DFT code, r²SCAN single point with band energies, 2 runs (48 atoms, 24 k-points): 30 s (bands at 5 k-points) and 77 s (bands at 68 k-points) on 16 vCPUs (AMD EPYC).", "Our DFT code, HSE06 single point with band energies (48 atoms, 5 k-points, bands at 1 k-point): 4.8 min on 32 vCPUs (AMD EPYC).", "Our DFT code, r²SCAN single point with band energies (48 atoms, 24 k-points, bands at 4 k-points): 43 s on 4 vCPUs (Intel Xeon 6975P-C).", "Our DFT code, r²SCAN DFPT Γ-point phonons, permittivity and Born charges with their ground state (48 atoms, 40 k-points, further k-points of its own for the field's response): 27 min on 16 vCPUs (AMD EPYC).", "pydefect, finite-size charge corrections, 12 runs: 2 to 6 s each on 4 vCPUs, summing to 38 s.", "Its runs, timed or not, include those on the perfect crystal, and any on an element, but not those behind its hull of competing phases."]}}